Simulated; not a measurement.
{"fragment": "CH3O", "formula": "CH3O", "covered_by": "Me-amd*, 4 in the cell, or 2.5 a nm²", "abbreviations": {"Me-amd": "N,N'-dimethylacetamidinate, C4H9N2"}, "face": "Rh(111)", "about": "Part of a network of reactions for the thermal atomic layer deposition of Rh on itself. The slab was cut from the crystal at rev-vdW-DF2's lattice (a = 3.811 Å), and is 6.6 Å thick, with its lowest 50% of atoms held. In rev-vdW-DF2's tests of this slab with Cl, CO and an adatom, a finer k-mesh than the energies' moved an energy of adsorption by up to 0.01 eV (0.6%), a wider cell (where the site was the same) by 0.04 eV (2.1%), and more held layers by 0.06 eV (3.0%), where the percentages are of those energies' mean size. The clean slab has no moment in rev-vdW-DF2, but r²SCAN+rVV10 has a magnetic state that is 3 meV an atom lower, which isn't used.", "method": "Plane-wave PAW DFT in our DFT code. rev-vdW-DF2 made the structures and vibrations, from starts that learned potentials proposed, and r²SCAN+rVV10, optB88-vdW and RPBE are single points on those structures. optB88-vdW is close kin to rev-vdW-DF2, so their agreement shows little. RPBE has no dispersion, so it binds large fragments too weakly, to the slab and to each other. A star marks what is adsorbed. Energies are electronic, with no zero-point energy unless they say so. PET-MAD ran with D3 dispersion. The slab is Rh100, with its lowest 50 atoms held, in a cell of 1.57 nm² by 25 Å, with a dipole correction. Its k-mesh is 2×2 shifted for structures and 3×3 for energies, which are extrapolated from a Gaussian smearing of 0.2 eV. Each energy had a search for lower electronic states. rev-vdW-DF2's also tested for a magnet, and the other methods have spin only where it found one. In a bond or a structure the slab's atoms are marked (s) and the layer's (l), and z is from the slab's highest atom under the layer alone. Atoms count as bonded within 1.22 times the sum of their covalent radii plus 0.1 Å, and hollows of different stacking aren't told apart. Wavenumbers are with the slab held still, so by the reduced mass the stretch of a bond to one of its atoms is too low, by up to about half where that atom is much the lighter. The layer is held still too, so the stretch of a heavy atom's bond to one of its light atoms can be several times too low. The layer's copies are spectators, and whatever the equation names is added to them. Every structure has that same count, which stay whole on the slab but are arranged anew, and its energy is taken against the layer alone, as its own search arranged it, which needn't be the lowest way. What is added can squeeze the spectators into the rest of a small cell, which can cost more than on a wide face at this coverage. Only a metal atom that is added, bare or in a complex, may bond to spectators, and not if one of its ligands is their like. Any other bond to one counts as another species, and so as another step. Whether such a layer would form, or last at a process's temperature, isn't tested here.", "the_layer_alone_in_rev-vdW-DF2": {"copies_by_their_bonds": {"N to 1 Rh (×2)": 4}}, "known_errors": ["Against 9 binding energies of H, O and small molecules on Ru, Rh and Ir, derived from measurements, the mean absolute error was 0.33 eV (29% of the mean size) in rev-vdW-DF2, 0.49 (43%) in r²SCAN+rVV10, 0.33 (29%) in optB88-vdW and 0.29 (25%) in RPBE. In rev-vdW-DF2, all of them were too strong. RPBE's error is mostly that of NH₃ and two alkanes, which it binds too weakly or not at all. In rev-vdW-DF2, 7 differences between them of over 0.2 eV (0.61 on average) were 25% off, and 100% had the right sign. So rev-vdW-DF2 missed our pass mark (0.2 eV and 25%, with differences under 50% off and 85% right in sign). Trends between faces are barely tested. No measured case had a halogen, a precursor or a large ligand, or was on Mo or a compound.", "That check is of clean faces. Among spectators only two values were checked, water's binding among O on Ru and CO's barrier to burning among O on Rh (with 0.44 of a layer, against the measured 0.5), and the mean absolute error was 0.18 eV (20% of the mean size) in rev-vdW-DF2, 0.33 (37%) in r²SCAN+rVV10, 0.18 (21%) in optB88-vdW and 0.27 (30%) in RPBE. These are too few for a pass.", "A lower arrangement may exist. A fragment that is no step's reactant has seldom had such a start.", "Of 161 random states and tops on covered faces, a search twice as long from another seed found one lower by over 0.1 eV for 29 (18%), by 1.12 eV at most, and only a higher one for 25. It found one for 1 of the 2 that had none.", "In 14 random cases with no spin in the narrower cells, VASP's r²SCAN+rVV10 gave the saddles' heights over their two ends within 0.008 eV of this program's on average (1.0% of their mean size), and 0.04 eV at worst."], "search": "The learned potential PET-MAD relaxed 73 starts, and then 32 changes to the lowest. Some were set aside, as it broke up (2 starts). Another learned potential relaxed the lowest again. DFT relaxed 4 of the proposed structures.", "reaction": "CH4(g) + H2O(g) → CH3O* + 1.5 H2(g)", "its_energy_eV": {"covered": {"rev-vdW-DF2": 0.93, "r²SCAN+rVV10": 0.88, "optB88-vdW": 0.8, "RPBE": 2.01, "range": "1.21 eV, 105% of their mean size (0.13 eV without RPBE)", "signs": "agree"}, "clean": {"rev-vdW-DF2": 0.84, "r²SCAN+rVV10": 0.79, "optB88-vdW": 0.76, "RPBE": 1.68}}, "rise_from_the_clean_face_eV": {"rev-vdW-DF2": 0.09, "r²SCAN+rVV10": 0.09, "optB88-vdW": 0.04, "RPBE": 0.33, "range": "0.29 eV, 211% of their mean size (0.05 eV without RPBE)", "signs": "agree"}, "in_rev-vdW-DF2": {"bonded": "O to 2 Rh", "bonded_on_the_clean_face": "O to 3 Rh", "bonds_to_the_slab_Å": {"O5–Rh(s)": [2.12, 2.17]}, "own_bonds_Å": {"C1–H2": 1.11, "C1–H3": 1.11, "C1–H4": 1.11, "C1–O5": 1.42}, "bader_charge_e": -0.48, "bader_charges_e": {"C1": 0.5, "H2": -0.02, "H3": 0.01, "H4": -0.0, "O5": -0.97}, "work_function_eV": {"the_layer_alone": 3.09, "with_it": 3.07}, "wavenumbers_cm-1": "91 140 188 218 269 338 980 1101 1111 1384 1399 1405 2802 2884 2923", "to_the_nearest_spectators_Å": ["H2–H(l) 2.38", "O5–H(l) 2.63", "H4–C(l) 2.90"], "structure_Å": "C1 0.00 0.00 2.65; H2 0.21 0.77 3.42; H3 0.97 -0.43 2.30; H4 -0.59 -0.82 3.10; O5 -0.74 0.58 1.59; Rh(s) -1.16 -0.63 -0.09; Rh(s) 0.16 1.65 -0.08; H(l) 1.96 2.36 3.73; H(l) -1.42 2.51 3.24; C(l) -3.27 -1.86 2.68"}, "notes": ["Some of the clean face's values are from a cell of another width."], "run_times": ["a search for a fragment's layers with the learned potential PET-MAD (220 atoms): 6,507 s on 16 vCPUs (AMD EPYC).", "anneals by molecular dynamics, and relaxations with a learned potential, and not DFT (160 atoms): 91 s on one shared H100.", "relaxations with a learned potential, and not DFT, 2 runs (160 to 165 atoms): 2 s each on one shared H100.", "rev-vdW-DF2 relaxation of a slab in our DFT code, 8 runs (160 to 165 atoms): 304 to 819 s each on 16 vCPUs (AMD EPYC, Intel Xeon).", "rev-vdW-DF2 single point on a slab in our DFT code, with a search for lower electronic states, 4 runs (160 to 165 atoms): 145 to 1,406 s each on 16 vCPUs (AMD EPYC, Intel Xeon).", "a search for a fragment's poses with the learned potential PET-MAD (105 atoms): 378 s on 16 vCPUs (Intel Xeon).", "a search for a fragment's poses among spectators with the learned potential PET-MAD (165 atoms): 868 s on 16 vCPUs (Intel Xeon).", "r²SCAN+rVV10 single point on a slab in our DFT code, with a search for lower electronic states, 2 runs (160 to 165 atoms): 426 to 842 s each on 16 vCPUs (AMD EPYC, Intel Xeon).", "optB88-vdW single point on a slab in our DFT code, with a search for lower electronic states, 2 runs (160 to 165 atoms): 123 to 301 s each on 16 vCPUs (AMD EPYC, Intel Xeon).", "RPBE single point on a slab in our DFT code, with a search for lower electronic states, 2 runs (160 to 165 atoms): 135 to 175 s each on 16 vCPUs (AMD EPYC, Intel Xeon).", "rev-vdW-DF2 force constants of an adsorbate by finite differences in our DFT code (165 atoms): 1,089 s on 16 vCPUs (AMD EPYC)."]}